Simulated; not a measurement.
{"formula": "CaSn", "space_group": "Cmcm", "property": "shifts of the vibrations at Γ with pressure", "method": {"name": "harmonic modes at Γ, from force constants by perturbation theory in r²SCAN, in cells with 2% less and more volume, with the shape and atoms relaxed", "program": "The DFT code, with our own scripts for the modes and their slopes", "known_error": "In our only test on a metal, Sb, the slope was nearly twice the measured one, while in 14 insulators without moments, half of 62 measured slopes, all under 10 cm⁻¹ per GPa, were met within 0.4."}, "notes": ["A Grüneisen parameter is −d ln ν/d ln V, and a slope is that times the frequency over the bulk modulus, both at zero pressure and 0 K.", "Under 50 cm⁻¹ neither a Grüneisen parameter nor a slope counts as a value, since a small error in the forces can change them much.", "In our tests, two codes' Grüneisen parameters differed by up to 0.15 for lines above 170 cm⁻¹, and mostly by up to 0.4 for those from 90 to 150, and none under 90 was compared. For a line near 90 cm⁻¹ that pressure softens fast, they were −5.9 and −4.4.", "In our tests on 20 non-magnetic metals in r²SCAN, 1.5 times the k-points along each axis changed the highest line's Grüneisen parameter by 3% or less in 18, and by 10 and 14% in the other two.", "The k-points can move a metal's low modes far: in our tests a denser mesh raised one by half in one metal, and made a large imaginary one real in another.", "The values leave out spin–orbit coupling."], "caution": "Some of these results are doubtful; see the notes after them.", "values": {"highest_mode_slope_cm-1_per_GPa": 7.9, "highest_mode_gruneisen_parameter": 1.81, "least_gruneisen_parameter_of_modes_from_50_cm-1": 0.8, "modes": [{"frequency_cm-1": 49, "symmetry": "B1g", "allowed_in": "Raman", "gruneisen_parameter": null, "slope_cm-1_per_GPa": null, "kinetic_energy_and_motion": "Sn 87%"}, {"frequency_cm-1": 126, "symmetry": "B3g", "allowed_in": "Raman", "gruneisen_parameter": 0.8, "slope_cm-1_per_GPa": 2.4, "kinetic_energy_and_motion": "Sn 52%, Ca 48%"}, {"frequency_cm-1": 139, "symmetry": "Ag", "allowed_in": "Raman", "gruneisen_parameter": 0.8, "slope_cm-1_per_GPa": 2.8, "kinetic_energy_and_motion": "Sn 62%, Ca 38%"}, {"frequency_cm-1": 143, "symmetry": "B2u", "allowed_in": "infrared", "gruneisen_parameter": 2.1, "slope_cm-1_per_GPa": 7.2, "kinetic_energy_and_motion": "Ca 75%, Sn 25%"}, {"frequency_cm-1": 143, "symmetry": "B1u", "allowed_in": "infrared", "gruneisen_parameter": 1.8, "slope_cm-1_per_GPa": 6.1, "kinetic_energy_and_motion": "Ca 75%, Sn 25%"}, {"frequency_cm-1": 171, "symmetry": "B3u", "allowed_in": "infrared", "gruneisen_parameter": 1.66, "slope_cm-1_per_GPa": 6.8, "kinetic_energy_and_motion": "Ca 75%, Sn 25%"}, {"frequency_cm-1": 173, "symmetry": "B1g", "allowed_in": "Raman", "gruneisen_parameter": 1.63, "slope_cm-1_per_GPa": 6.7, "kinetic_energy_and_motion": "Ca 87%"}, {"frequency_cm-1": 176, "symmetry": "B3g", "allowed_in": "Raman", "gruneisen_parameter": 1.63, "slope_cm-1_per_GPa": 6.9, "kinetic_energy_and_motion": "Ca 52%, Sn 48%"}, {"frequency_cm-1": 182, "symmetry": "Ag", "allowed_in": "Raman", "gruneisen_parameter": 1.81, "slope_cm-1_per_GPa": 7.9, "kinetic_energy_and_motion": "Ca 62%, Sn 38%"}], "bulk_modulus_GPa": 42, "percent_change_of_axes_for_1_percent_of_volume": {"a": 0.35, "b": 0.34, "c": 0.31}}, "structure": {"cell": {"a": 4.818, "b": 11.522, "c": 4.37}, "sites": [["Ca", "4c", 0, 0.1335, 0.25], ["Sn", "4c", 0, 0.4155, 0.25]], "relaxed_in": "r²SCAN", "starting_structure": "a calculated one from the Materials Project"}, "ground_state": {"method": "r²SCAN", "program": "dft", "energy_above_hull_meV_per_atom": 0, "magnetic_order": "none"}, "notes_on_the_results": {"notes": ["If it's really a metal, free electrons largely hide the infrared lines.", "A separate calculation of its harmonic spectrum, by frozen waves, found no imaginary mode at its own wavevectors."]}, "run_times": {"this_property": ["r²SCAN relaxation in a fixed cell, 6 runs (4 atoms, 1,760 k-points): from 7 s (1 step) to 21 s (5 steps) on 16 vCPUs (AMD EPYC), summing to 84 s.", "r²SCAN DFPT Γ-point phonons with their ground state, 3 runs (4 atoms, 1,760 k-points): 3.8 to 4.4 min each on 16 vCPUs (AMD EPYC), summing to 12 min.", "Together these used 3.6 vCPU-hours."]}}